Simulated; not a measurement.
{"formula": "C2H6CuISe", "space_group": "P2_1/c", "property": "band gap", "method": {"name": "HSE06, without phonons or spin–orbit coupling, but for the values that name the coupling", "program": "dft", "known_error": "In our tests on 80 compounds of Cu or Ag, HSE06 missed the measured gap by 0.35 eV on average, and was usually too narrow."}, "notes": ["The change that spin–orbit coupling makes to the gap is from HSE06 made self-consistent with it.", "Coordinates of k are in the reciprocal axes of the conventional cell.", "The remaining notes are on the crystal's structure and ground state.", "r²SCAN binds monovalent Cu in halides too weakly against divalent Cu and the metal, by 0.3 to 0.5 eV for each Cu atom in our tests against measurement. So it makes the real CuCl, CuBr and CuI unstable, and halides with less Cu too stable."], "values": {"band_gap_eV": 3.79, "gap_type": "indirect", "valence_top_at": "zone-boundary point k = (0.5, 0, 0)", "conduction_bottom_at": "Γ", "least_direct_gap_eV": 3.98, "least_direct_gap_at": "Γ", "band_gap_with_spin_orbit_eV": 3.73, "least_direct_gap_with_spin_orbit_eV": 3.84}, "structure": {"cell": {"a": 7.594, "b": 7.024, "c": 10.885, "beta": 91.45}, "sites": [["Cu", "4e", 0.0037, 0.0457, 0.3814], ["C", "4e", 0.212, 0.6233, 0.381], ["C", "4e", 0.3543, 0.638, 0.6958], ["H", "4e", 0.1003, 0.5787, 0.4345], ["H", "4e", 0.2741, 0.5012, 0.3384], ["H", "4e", 0.3049, 0.7058, 0.4371], ["H", "4e", 0.337, 0.5271, 0.6268], ["H", "4e", 0.4171, 0.7363, 0.1581], ["H", "4e", 0.4266, 0.5834, 0.7761], ["Se", "4e", 0.1208, 0.7095, 0.7514], ["I", "4e", 0.2606, 0.1426, 0.5281]], "relaxed_in": "r²SCAN+rVV10", "starting_structure": "a calculated one from the Materials Project"}, "ground_state": {"method": "r²SCAN+rVV10", "program": "dft", "energy_above_hull_meV_per_atom": 60, "band_gap_eV": 2.74, "band_gap_with_spin_orbit_eV": 2.71, "magnetic_order": "none"}, "run_times": {"this_property": ["HSE06 single point with band energies (44 atoms, 18 k-points, bands at 6 k-points): 42 s on 32 vCPUs (AMD EPYC).", "HSE06 single point (44 atoms, 8 k-points): 21 s on 16 vCPUs (AMD EPYC).", "HSE06+SOC single point (44 atoms, 8 k-points): 1.7 min on 32 vCPUs (AMD EPYC).", "Together these used 83 vCPU-minutes."]}}